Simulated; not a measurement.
{"material": "amorphous SiO₂/largely crystalline HfO₂ with an oxide layer of 75% P and 25% Ga", "family": "dipole layers between amorphous silica and largely crystalline hafnia", "design": {"dopant": "P", "codopant": "Ga", "share": 25}, "added_cations_1e14_per_cm2": {"Ga": 1.81, "P": 5.44}, "method": "Learned potentials made this structure. NEP89 quenched the two films, and PET-MAD relaxed them, and then, with every mass set to 25 u, melted the middle of the stack at 5000 K, held it at 3200 K for 4.5 ps, cooled it to 1400 K in 9 ps and then to 100 K, and relaxed it. r²SCAN at 500 eV (PAW, Γ point, dipole correction) then relaxed it for up to 12 steps, towards 0.12 eV/Å. Atoms tagged 0 stayed where the potentials put them, and those tagged 2 moved as one body. The undoped stacks' and crystalline oxides' values were calculated beforehand in the DFT code, with the same PAW files. A threshold shift is the vacuum step of a blank, which is the same stack with a layer of HfO₂, less this stack's. In trials with P alone, no chain of bonds joined the silica to the hafnia in 3 of 16 cells. The shift of such a cell is that of two separate faces with the oxide between them, and not of a bonded gate stack.", "check_against_measurements": "This method missed its check: for six elements, differences between mean shifts were 0.32 V off, where 0.25 was allowed and predicting no change gives 0.44. That supports a large change's direction, and not its size. The other quantities are unchecked. No measured shift was compared for Ga. No measured shift was compared for P.", "limits": "There is no silicon channel, gate metal or fixed charge, and the layer was put at the interface by hand. The potentials have no explicit long-range electrostatics. PET-MAD's energies favour large dipoles more than r²SCAN's do, so it probably exaggerates differences between layers. The slab's free faces can set its gap. The melt's height is fixed by an assumed volume for each oxide, which the added thickness mostly repeats.", "note": "This is one small glass. Its step scatters from glass to glass by 0.6 to 1.2 V, depending on the layer, so only the mean of many is a prediction. A state's shares are as the DFT code divides it among the atoms, and another division would give other shares.", "zero_of_the_shifts": "The blank only adds HfO₂ to HfO₂, which should shift nothing, yet its vacuum step lies 0.26 ± 0.05 V from that of the stack with no layer, for an unknown cause. So the zero of these shifts is unsure by about that much, and those from the blank were mostly more negative than the measured ones.", "threshold_shift_of_all_cells_V": {"mean": -0.287, "standard_error": 0.1, "cells": 124, "mean_from_the_stack_with_no_layer": -0.021}, "r2SCAN": {"vacuum_step_hafnia_less_silica_eV": -1.355, "slab_gap_eV": 3.801, "highest_filled_state_shares": {"O": 0.95, "Si": 0.0, "Hf": 0.01, "Ga": 0.0, "P": 0.04}, "lowest_empty_state_shares": {"O": 0.39, "Si": 0.0, "Hf": 0.61, "Ga": 0.0, "P": 0.0}, "threshold_shift_V": -0.648, "largest_force_left_eV_per_angstrom": 0.109, "dopants": {"Ga": {"effective_coordination_number": 3.98, "oxygen_bond_angstrom": 1.841, "share_of_its_oxygens_on_Si": 0.0, "share_of_its_oxygens_on_Hf": 0.12}, "P": {"effective_coordination_number": 3.94, "oxygen_bond_angstrom": 1.534, "share_of_its_oxygens_on_Si": 0.25, "share_of_its_oxygens_on_Hf": 0.42}}, "Si_O_Si_bridges": 45, "oxygens_on_one_Si": 7, "O_O_bonds": 0}, "structure_from_the_learned_potentials": {"cell_angstrom": [10.5, 10.5, 31.0], "elements": "O O Si O Si Si Si O O O O Si O O O O O O O Si O Si O Si O Si Si O O Si O Si O O O O O Si O O Si O Si Si O O Si O O O O Si Si O O O Si O Si O O O O O O O O Si O Si Si O Hf O O Hf O Hf O O Hf O Hf O O O O O Hf Hf O O Hf O O O O Hf O O Hf O O O O O O O Hf Hf O O O O Hf O Hf O Hf Hf O O Hf Hf Hf O O Hf O O Hf O Hf O O O O Hf O Hf O O O O O O O O Ga P P P O P Ga P O O O O O O O O O O O O P O", "tags": "01110001101101101001010101101101101111000100010111111011000110001001110122111111122221211221121121211211112212212122222112221121222221112211212111111111111111111111111111", "positions_angstrom": [[1.367, 3.552, 9.396], [9.043, 3.41, 12.78], [6.848, 4.951, 9.88], [6.528, 4.501, 13.024], [2.68, 0.043, 7.6], [1.785, 3.06, 7.899], [7.221, 2.867, 6.284], [2.217, 1.173, 13.575], [8.571, 8.27, 11.252], [1.906, 1.447, 7.832], [6.577, 9.923, 11.78], [3.553, 7.201, 12.393], [5.672, 4.278, 8.987], [2.532, 7.971, 13.386], [5.03, 6.887, 13.061], [3.459, 10.0, 8.946], [6.664, 8.53, 15.309], [0.466, 3.497, 6.974], [2.461, 7.602, 8.926], [0.857, 0.352, 13.643], [6.526, 1.433, 5.883], [2.369, 4.487, 13.017], [8.234, 2.994, 7.636], [7.854, 9.671, 10.824], [9.153, 5.465, 6.906], [8.844, 7.821, 12.794], [7.479, 3.432, 12.256], [6.089, 9.77, 7.117], [9.015, 0.261, 10.89], [6.141, 0.638, 12.733], [8.081, 5.749, 9.225], [0.102, 10.475, 10.733], [10.234, 1.542, 13.995], [5.876, 3.805, 6.497], [0.842, 9.566, 14.627], [1.259, 3.702, 12.051], [6.185, 6.001, 10.936], [1.536, 2.728, 10.77], [10.291, 7.312, 8.22], [7.688, 7.738, 7.695], [4.943, 3.433, 7.808], [1.042, 7.005, 15.406], [8.811, 6.591, 8.027], [9.366, 3.856, 6.754], [3.839, 0.305, 6.453], [3.762, 8.154, 11.075], [5.399, 0.698, 6.849], [3.579, 3.392, 13.238], [0.592, 1.468, 10.445], [7.72, 6.72, 13.092], [2.908, 5.734, 12.105], [0.632, 5.373, 15.598], [6.327, 6.057, 12.558], [5.242, 8.067, 8.907], [7.59, 3.786, 10.705], [0.618, 10.112, 12.217], [3.756, 8.474, 9.478], [8.5, 3.417, 5.365], [6.584, 8.789, 8.284], [2.982, 2.05, 11.111], [1.831, 4.952, 14.44], [1.533, 9.385, 7.304], [3.312, 3.668, 7.597], [7.314, 9.8, 9.333], [6.882, 1.965, 12.312], [0.505, 9.265, 9.697], [5.182, 1.82, 8.04], [1.097, 7.997, 14.163], [8.328, 10.307, 15.933], [3.366, 1.881, 12.695], [1.046, 8.33, 8.483], [10.375, 7.489, 13.132], [8.45, 9.591, 24.101], [4.952, 0.527, 25.628], [8.516, 9.159, 13.723], [1.255, 0.042, 20.288], [1.448, 9.309, 22.008], [4.991, 5.451, 20.185], [8.43, 9.208, 22.033], [5.011, 9.378, 21.913], [10.374, 3.014, 21.321], [10.198, 5.459, 23.82], [1.446, 4.34, 24.105], [3.2, 0.203, 23.816], [3.199, 5.451, 23.81], [10.215, 9.122, 20.021], [10.2, 0.208, 23.808], [4.923, 4.173, 21.967], [1.267, 5.608, 18.926], [6.7, 6.927, 25.202], [1.448, 0.525, 25.629], [3.024, 4.586, 19.99], [5.157, 0.084, 20.094], [1.446, 2.968, 25.579], [4.583, 0.85, 12.754], [8.653, 6.711, 21.482], [4.945, 2.969, 25.583], [8.279, 5.159, 20.122], [3.198, 2.925, 23.623], [10.141, 6.812, 18.406], [6.448, 2.762, 21.528], [8.447, 5.779, 25.635], [3.163, 9.822, 20.107], [1.431, 4.082, 22.101], [1.591, 7.026, 20.787], [1.724, 1.88, 20.891], [10.199, 8.182, 23.622], [6.699, 8.18, 23.618], [6.718, 7.855, 21.526], [10.2, 6.929, 25.207], [4.95, 5.778, 25.624], [6.518, 3.999, 19.983], [10.2, 2.932, 23.621], [8.417, 3.75, 21.786], [3.2, 6.924, 25.198], [3.2, 8.177, 23.614], [10.201, 1.676, 25.203], [6.701, 0.208, 23.811], [6.7, 1.674, 25.206], [3.124, 3.165, 21.451], [6.988, 1.118, 20.609], [8.451, 0.526, 25.629], [1.449, 9.591, 24.1], [3.2, 1.674, 25.207], [10.356, 7.809, 21.516], [8.809, 0.656, 18.467], [8.449, 8.221, 25.575], [3.282, 8.146, 21.403], [4.949, 8.219, 25.572], [8.452, 2.967, 25.577], [4.949, 4.336, 24.104], [6.7, 5.455, 23.813], [8.45, 4.343, 24.107], [9.784, 2.141, 16.852], [6.761, 9.156, 20.016], [0.819, 0.841, 18.45], [1.452, 8.219, 25.573], [4.951, 9.59, 24.1], [4.641, 1.71, 21.302], [8.493, 10.296, 20.301], [1.452, 5.778, 25.63], [9.904, 0.996, 21.14], [6.694, 2.929, 23.626], [6.73, 6.488, 20.02], [4.585, 1.443, 18.64], [2.472, 6.987, 17.946], [9.451, 6.04, 16.058], [8.135, 2.577, 14.846], [8.06, 1.598, 16.407], [3.976, 6.99, 18.084], [9.471, 2.905, 14.194], [7.546, 9.649, 14.818], [4.643, 5.612, 18.12], [5.238, 0.998, 17.3], [6.402, 8.5, 17.145], [10.017, 1.623, 18.264], [1.067, 4.86, 17.1], [8.294, 5.204, 18.105], [10.23, 3.991, 14.892], [4.227, 7.47, 19.568], [6.649, 0.254, 14.226], [10.338, 4.898, 20.263], [4.859, 6.804, 21.783], [5.936, 10.145, 17.922], [4.673, 7.891, 17.082], [4.388, 0.751, 16.138], [9.923, 2.779, 19.255], [6.445, 1.963, 17.079], [8.969, 6.431, 17.455], [7.981, 7.625, 17.496]]}, "structure_after_r2SCAN": {"cell_angstrom": [10.5, 10.5, 31.0], "elements": "O O Si O Si Si Si O O O O Si O O O O O O O Si O Si O Si O Si Si O O Si O Si O O O O O Si O O Si O Si Si O O Si O O O O Si Si O O O Si O Si O O O O O O O O Si O Si Si O Hf O O Hf O Hf O O Hf O Hf O O O O O Hf Hf O O Hf O O O O Hf O O Hf O O O O O O O Hf Hf O O O O Hf O Hf O Hf Hf O O Hf Hf Hf O O Hf O O Hf O Hf O O O O Hf O Hf O O O O O O O O Ga P P P O P Ga P O O O O O O O O O O O O P O", "tags": "01110001101101101001010101101101101111000100010111111011000110001001110122111111122221211221121121211211112212212122222112221121222221112211212111111111111111111111111111", "positions_angstrom": [[1.367, 3.552, 9.396], [8.938, 3.35, 12.956], [6.864, 4.918, 9.899], [6.413, 4.424, 13.043], [2.68, 0.043, 7.6], [1.785, 3.06, 7.899], [7.221, 2.867, 6.284], [2.16, 1.109, 13.682], [8.489, 8.178, 11.244], [1.906, 1.447, 7.832], [6.522, 9.883, 11.772], [3.513, 7.134, 12.372], [5.672, 4.278, 8.987], [2.472, 7.839, 13.391], [4.986, 6.836, 13.054], [3.459, 10.0, 8.946], [6.707, 8.274, 15.389], [0.466, 3.497, 6.974], [2.461, 7.602, 8.926], [0.826, 0.224, 13.66], [6.526, 1.433, 5.883], [2.341, 4.417, 12.963], [8.234, 2.994, 7.636], [7.813, 9.612, 10.843], [9.153, 5.465, 6.906], [8.795, 7.704, 12.776], [7.411, 3.364, 12.327], [6.089, 9.77, 7.117], [8.995, 0.166, 10.99], [6.088, 0.538, 12.8], [8.081, 5.749, 9.225], [0.081, 10.449, 10.742], [10.112, 1.334, 13.939], [5.876, 3.805, 6.497], [0.783, 9.418, 14.613], [1.2, 3.656, 12.025], [6.175, 5.955, 10.945], [1.464, 2.672, 10.752], [10.291, 7.312, 8.22], [7.688, 7.738, 7.695], [4.943, 3.433, 7.808], [0.975, 6.85, 15.435], [8.811, 6.591, 8.027], [9.366, 3.856, 6.754], [3.839, 0.305, 6.453], [3.737, 8.123, 11.077], [5.399, 0.698, 6.849], [3.53, 3.304, 13.186], [0.462, 1.468, 10.391], [7.693, 6.588, 13.096], [2.902, 5.655, 12.05], [0.703, 5.161, 15.641], [6.272, 5.983, 12.569], [5.242, 8.067, 8.907], [7.563, 3.738, 10.769], [0.695, 10.073, 12.181], [3.756, 8.474, 9.478], [8.5, 3.417, 5.365], [6.584, 8.789, 8.284], [2.851, 1.894, 11.141], [1.817, 4.885, 14.385], [1.533, 9.385, 7.304], [3.312, 3.668, 7.597], [7.314, 9.8, 9.333], [6.854, 1.883, 12.459], [0.505, 9.265, 9.697], [5.182, 1.82, 8.04], [1.041, 7.84, 14.182], [8.312, 10.077, 15.948], [3.282, 1.774, 12.723], [1.046, 8.33, 8.483], [10.326, 7.372, 13.121], [8.657, 8.918, 24.234], [5.159, -0.146, 25.761], [8.438, 9.019, 13.713], [1.464, -0.572, 20.402], [1.644, 8.67, 22.136], [5.183, 4.837, 20.289], [8.647, 8.572, 22.151], [5.223, 8.731, 22.048], [10.587, 2.392, 21.415], [10.404, 4.786, 23.953], [1.653, 3.667, 24.238], [3.407, -0.47, 23.95], [3.405, 4.777, 23.943], [10.416, 8.52, 20.146], [10.407, -0.465, 23.942], [5.12, 3.554, 22.085], [1.446, 5.086, 19.0], [6.907, 6.253, 25.335], [1.655, -0.148, 25.762], [3.217, 3.987, 20.102], [5.357, -0.509, 20.26], [1.652, 2.294, 25.712], [4.528, 0.777, 12.795], [8.858, 6.084, 21.604], [5.152, 2.296, 25.716], [8.48, 4.564, 20.23], [3.405, 2.252, 23.756], [10.262, 6.291, 18.553], [6.658, 2.16, 21.656], [8.654, 5.106, 25.768], [3.37, 9.22, 20.27], [1.634, 3.446, 22.223], [1.778, 6.434, 20.858], [1.939, 1.268, 20.974], [10.406, 7.509, 23.755], [6.906, 7.507, 23.752], [6.904, 7.24, 21.65], [10.407, 6.256, 25.34], [5.156, 5.104, 25.757], [6.727, 3.396, 20.107], [10.407, 2.259, 23.754], [8.633, 3.132, 21.899], [3.407, 6.251, 25.331], [3.406, 7.503, 23.747], [10.408, 1.002, 25.336], [6.908, -0.466, 23.944], [6.907, 1.0, 25.34], [3.327, 2.551, 21.566], [7.202, 0.506, 20.771], [8.657, -0.148, 25.762], [1.656, 8.917, 24.234], [3.406, 1.0, 25.34], [10.542, 7.206, 21.638], [9.032, 0.036, 18.587], [8.656, 7.548, 25.708], [3.475, 7.519, 21.534], [5.155, 7.545, 25.705], [8.658, 2.294, 25.71], [5.156, 3.663, 24.237], [6.907, 4.782, 23.946], [8.656, 3.669, 24.24], [10.015, 1.55, 16.956], [6.965, 8.55, 20.142], [1.034, 0.179, 18.536], [1.658, 7.546, 25.706], [5.158, 8.917, 24.234], [4.859, 1.088, 21.492], [8.696, 9.686, 20.419], [1.658, 5.105, 25.764], [10.116, 0.38, 21.266], [6.901, 2.255, 23.759], [6.924, 5.883, 20.159], [4.755, 0.94, 18.883], [2.694, 6.472, 18.073], [9.551, 5.637, 16.166], [8.185, 2.419, 15.081], [8.213, 1.326, 16.556], [4.197, 6.456, 18.219], [9.453, 2.719, 14.29], [7.491, 9.446, 14.855], [4.842, 5.07, 18.227], [5.466, 0.589, 17.55], [6.568, 8.084, 17.237], [10.242, 0.978, 18.356], [1.23, 4.567, 17.088], [8.431, 4.707, 18.192], [10.391, 3.663, 14.964], [4.446, 6.897, 19.712], [6.556, 0.021, 14.269], [10.543, 4.29, 20.328], [5.036, 6.163, 21.906], [6.12, 9.683, 18.107], [4.885, 7.38, 17.236], [4.677, 0.415, 16.335], [10.187, 2.14, 19.352], [6.682, 1.568, 17.455], [9.088, 5.963, 17.587], [8.109, 7.156, 17.603]]}, "run_times": ["melt and quench of 2 cells with the learned potential PET-MAD, 64 runs (170 atoms): 2,056 to 5,456 s each on 4 vCPUs (AMD EPYC, Intel Xeon).", "r²SCAN relaxation, 127 runs (170 atoms): 117 to 1,226 s each on 16 vCPUs (AMD EPYC, Intel Xeon).", "HSE06 single point, 4 runs (170 atoms): 515 to 1,251 s each on 16 vCPUs (AMD EPYC, Intel Xeon)."]}